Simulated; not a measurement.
{"formula": "TlAcUO6", "space_group": "P-31c", "property": "orbital make-up of the electronic states", "method": {"name": "r²SCAN, with Löwdin's projections of the states", "program": "our DFT code", "known_error": "In our tests on 61 crystals, our DFT code and VASP agreed within 0.05 eV on a centre and 1 point on a share nine times in ten, but another choice of orbitals often changes a share by 10 to 60% of itself, and typically moves a centre by 0.1 eV, or by 0.3 for an early metal's d and 0.7 for a metal's p."}, "notes": ["Our DFT code projects the states on free atoms' orbitals, made orthogonal by Löwdin's method, and our own script averages over energy, so counts and shares are approximate.", "A shell's centre is the mean energy of the middle 80% of its filled states, over all its element's atoms, and its marks are the means around their 10% and 90% points. Its count includes its share of the bonds, so a formally empty shell has one too.", "What a shell has below the lowest energy that is counted, as in the 2s bands of N, O and F, is left out, so its count can be short.", "Energies are from the valence-band top, and states are counted down to −12 eV, or −17 for Tl 6s. A shell may have gaps between its marks, so its centre is a mean and needn't be a level. Weight in a distant band can pull a mark far out, and the centre too.", "In reality the 5f states of U are much changed by spin–orbit coupling and by correlation, which are left out, so their figures are only a rough guide.", "The shares of the highest filled and the lowest empty state are means over any states that are degenerate with them. Those within 0.3 eV can differ, since a flatter band nearby can outweigh that state.", "The rest of the states lies in shells that aren't named, such as most elements' outer s, or in no orbital, as between the atoms. Most metals' empty p shells aren't projected on, so their neighbours' counts and shares take in part of that weight.", "The d shells of Ac and U are wide enough to take in part of the neighbours' states, so their weight in the filled states can be too high.", "The f shell of Ac is empty in the free atom, so its count is mixed in from other states, and its weight in the filled states depends much on the projection.", "These states are calculated without spin–orbit coupling, which would split Tl 6p.", "The remaining notes are on the crystal's structure and ground state.", "Where empty 5f levels set the gap, that in r²SCAN can be far narrower than a hybrid functional's, and we haven't tested it against measurement.", "With spin–orbit coupling a gap in r²SCAN is usually too narrow, so it needn't be nearer the real one than the gap without."], "structure": {"cell": {"a": 5.692, "c": 10.792}, "sites": [["Tl", "2c", "1/3", "2/3", 0.25], ["Ac", "2b", 0, 0, 0], ["U", "2d", "2/3", "1/3", 0.25], ["O", "12i", 0.024, 0.3686, 0.6404]], "relaxed_in": "r²SCAN", "starting_structure": "a calculated one from the Alexandria database"}, "values": {"filled_shells": {"Tl 6s": {"electrons_per_atom": 0.7, "centre_eV": -5.48, "lower_mark_eV": -6.9, "upper_mark_eV": -4.6}, "Tl 6p": {"electrons_per_atom": 0.7, "centre_eV": -2.79, "lower_mark_eV": -3.5, "upper_mark_eV": -1.2}, "Ac 6d": {"electrons_per_atom": 0.9, "centre_eV": -2.24, "lower_mark_eV": -3.8, "upper_mark_eV": -0.6}, "Ac 5f": {"electrons_per_atom": 0.4, "centre_eV": -1.64, "lower_mark_eV": -4.5, "upper_mark_eV": -0.3}, "U 6d": {"electrons_per_atom": 1.7, "centre_eV": -3.04, "lower_mark_eV": -5.3, "upper_mark_eV": -1.8}, "U 5f": {"electrons_per_atom": 2.5, "centre_eV": -1.63, "lower_mark_eV": -2.9, "upper_mark_eV": -0.5}, "O 2p": {"electrons_per_atom": 4.7, "centre_eV": -1.73, "lower_mark_eV": -3.7, "upper_mark_eV": -0.3}}, "shares_within_0.3_eV_of_the_valence_band_top_percent": {"O 2p": 85, "U 5f": 4, "Ac 5f": 1, "Ac 6d": 1, "the rest": 8}, "shares_within_0.3_eV_of_the_conduction_band_bottom_percent": {"U 5f": 96, "Tl 6s": 2, "O 2p": 1, "the rest": 1}, "shares_of_the_highest_filled_state_percent": {"O 2p": 89, "U 5f": 3, "Ac 5f": 1, "the rest": 7}, "shares_of_the_lowest_empty_state_percent": {"U 5f": 99}}, "ground_state": {"method": "r²SCAN", "program": "our DFT code", "energy_above_hull_meV_per_atom": 54, "magnetic_order": "none"}, "run_times": {"this_property": ["Our DFT code, r²SCAN single point with density of states (18 atoms, 75 k-points, 726-point k-mesh for the density of states): 25 s on 16 vCPUs (Intel Xeon)."]}}